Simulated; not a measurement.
{"formula": "Na3Sc2USe6", "space_group": "C2/m", "property": "relaxed structure and formation energy", "method": {"name": "r²SCAN", "program": "dft", "known_error": "On compounds of Pa to Cm in our tests, with or without rVV10, it missed over 50 measured formation enthalpies by 0.07 to 0.08 eV per atom and 147 volumes by 2.2% on average. Its competing phases and elements may have used any of our builds. Put on one zero, their energies agreed within 0.13 meV per atom in nine of ten, but about one magnetic run in fifty ended in another state."}, "notes": ["A learned potential took the relaxation's first steps, and DFT finished it. No distortion of lower symmetry was looked for, except any that an order of spins or orbitals brings, so the crystal may be unstable against one.", "The values with spin–orbit coupling rest on a further run, with no atom moved and the spins started along c. All the others leave it out. With Pa to Cm we haven't tested the coupling's effect on the formation energy against measurement, and it can differ much between functionals and between programs.", "The hull is built from a list of measured and predicted phases of these elements, in the same method. Most of those were relaxed by a learned potential and then loosely by DFT, which in a few left the potential's cell as it was.", "In our tests the cohesive energies of 22 transition metals missed by 0.4 eV per atom on average, and a compound carries its elements' errors in proportion.", "In our tests the cohesive energies of Th to Cm missed by up to 1 eV per atom.", "A label such as Na1 counts that element's sites, in the structure's order.", "Our list of phases has no other structure of this formula, so none was compared.", "A partly filled 5f shell has several states in r²SCAN, and a calculation can end in one that is up to 0.1 eV per atom above the lowest, with another gap and another ranking of the magnetic orders.", "The moments on uranium are the spins alone, without the orbital moment, which opposes the spin and is usually as large or larger. The real moments on uranium, and their order, may be quite different, or they may vanish.", "Uranium has no stable isotope, so this crystal is radioactive.", "With spin–orbit coupling a gap in r²SCAN is usually too narrow, so it needn't be nearer the real one than the gap without.", "r²SCAN can choose the wrong magnetic order, or give one to a crystal that really has none."], "values": {"formation_energy_eV_per_atom": -1.752, "energy_above_hull_meV_per_atom": 13, "cohesive_energy_eV_per_atom": 4.41, "band_gap_eV": 0.11, "gap_is_direct": false, "least_direct_gap_eV": 0.2, "density_g_per_cm3": 4.93, "volume_Å3_per_atom": 24.46, "magnetic_order": "ferromagnetic", "kind_of_order_is_decided_in_this_method": true, "net_moment_μB_per_formula_unit": 3.0, "formation_energy_with_spin_orbit_eV_per_atom": -1.742, "band_gap_with_spin_orbit_eV": 0.0, "dimensions_of_bonding": 3, "is_polar": false, "nearest_neighbours_Å": {"Sc–Se": 2.75, "Na–Se": 2.91, "U–Se": 2.91}, "neighbours": {"Na1": "6 Se (2 at 2.91 and 4 at 3.06 Å) [NaSe₆ octahedron, angles 82 to 98°]", "Na2": "6 Se (2 at 2.93, 2 at 3.03 and 2 at 3.07 Å) [NaSe₆ octahedron, angles 82 to 98°]", "Sc": "6 Se (4 at 2.75 and 2 at 2.76 Å) [ScSe₆ octahedron, angles 85 to 92°]", "U": "6 Se (4 at 2.91 and 2 at 2.92 Å) [USe₆ octahedron, angles 86 to 94°]", "Se1": "2 Sc at 2.76 Å, 3 Na (1 at 2.91 and 2 at 3.03 Å) and 1 U at 2.92 Å", "Se2": "2 Sc at 2.75 Å, 1 U at 2.91 Å and 3 Na (1 at 2.93, 1 at 3.06 and 1 at 3.07 Å)"}, "shortest_distances_of_other_pairs_Å": {"Na–Na": 3.97}, "lowest_mixture_of_other_formulas": [{"formula": "NaScSe2", "space_group": "R-3m", "share_of_atoms": 0.667, "formation_energy_eV_per_atom": -1.843, "structure_is_by_analogy": true}, {"formula": "NaUSe2", "space_group": "R-3m", "share_of_atoms": 0.333, "formation_energy_eV_per_atom": -1.611, "structure_is_from": "Alexandria"}], "energy_above_that_mixture_meV_per_atom": 13}, "structure": {"cell": {"a": 6.998, "b": 12.131, "c": 7.301, "beta": 108.75}, "sites": [["Na", "2a", 0, 0, 0], ["Na", "4g", 0, 0.3365, 0], ["Sc", "4h", 0, 0.1673, 0.5], ["U", "2d", 0, 0.5, 0.5], ["Se", "4i", 0.2237, 0, 0.7256], ["Se", "8j", 0.2513, 0.3241, 0.725]], "relaxed_in": "r²SCAN", "before_relaxation": {"source": "a calculated one from the Alexandria database", "space_group": "C2/m", "cell": {"a": 6.96, "b": 12.06, "c": 7.389, "beta": 108.36}, "sites": [["Na", "2a", 0, 0, 0], ["Na", "4g", 0, 0.3353, 0], ["Sc", "4h", 0, 0.167, 0.5], ["U", "2d", 0, 0.5, 0.5], ["Se", "4i", 0.2286, 0, 0.7243], ["Se", "8j", 0.248, 0.3269, 0.724]]}}, "notes_on_the_results": {"notes": ["Through its 6 Se, each Na shares edges with 6 Na, 4 Sc and 2 U, and corners with 4 Sc and 2 U. Through its 6 Se, Sc shares edges with 6 Na, 3 Sc and 3 U, and corners with 6 Na. Through its 6 Se, U shares edges with 6 Na and 6 Sc, and corners with 6 Na.", "The formation energy is relative to bcc Na, hcp Sc (ferromagnetic in r²SCAN, unlike the real metal; the moments lower that metal by about 40 meV per Sc atom), α-U and trigonal Se.", "The band gap is indirect, from a point near k = (0.67, 0, −0.15) to the zone-boundary point k = (0, 1, 0). Both edges of the gap belong to the majority spin. The least direct gap within one spin lies at the zone-boundary point k = (0, 1, 0). r²SCAN puts the filled 5f levels of uranium too high and the empty ones too low, so the real gap may be much wider than r²SCAN's. Here k is in the reciprocal axes of the conventional cell.", "With spin–orbit coupling any gap is at most 0.01 eV."]}, "run_times": {"relaxation_and_ground_state": ["The learned potential PET-OMat, first guess at the structure, which DFT may not use (12 atoms): 10 s on 4 vCPUs (Intel Xeon).", "r²SCAN single point, 4 runs (12 atoms, spin-polarised): from 45 s (40 k-points, light settings) to 3.4 min (36 k-points, light settings) on 4 vCPUs (Intel Xeon), summing to 6.8 min.", "r²SCAN single point, 8 runs (spin-polarised): from 10 s (24 atoms, 20 k-points, light settings) to 14 min (24 atoms, 80 k-points) on 16 vCPUs, summing to 50 min.", "r²SCAN relaxation, 2 runs (spin-polarised): 6.5 min (12 atoms, 180 k-points, 6 steps) and 8.3 min (24 atoms, 40 k-points, 2 steps) on 16 vCPUs (Intel Xeon).", "r²SCAN relaxation (24 atoms, 40 k-points, spin-polarised, 2 steps): 16 min on 32 vCPUs (Intel Xeon).", "r²SCAN single point (12 atoms, 36 k-points, light settings): 11 s on 4 vCPUs (Intel Xeon).", "r²SCAN single point, 3 runs (24 atoms, spin-polarised): from 28 s (18 k-points, light settings) to 3.9 min (90 k-points) on 16 vCPUs (Intel Xeon), summing to 6.1 min.", "r²SCAN single point with band energies, 4 runs (12 atoms, 180 k-points, spin-polarised): from 2.4 min (bands at 73 k-points) to 5.4 min (bands at 17 k-points) on 16 vCPUs, summing to 13 min.", "r²SCAN single point with band energies (12 atoms, 36 k-points, bands at 16 k-points, spin-polarised): 2.9 min on 4 vCPUs (AMD EPYC).", "r²SCAN+SOC single point with band energies (12 atoms, 36 k-points, bands at 16 k-points): 90 s on 16 vCPUs (AMD EPYC).", "Together these used 32 vCPU-hours."]}}